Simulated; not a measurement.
{"formula": "Rb2MnVS4", "space_group": "Fddd", "property": "band gap", "method": {"name": "HSE06, without phonons or spin–orbit coupling", "program": "dft", "known_error": "In our tests on 44 magnetic insulators of 3d metals, HSE06 missed the measured gap, mostly an edge of absorption, by 0.7 eV on average, and was usually too wide."}, "notes": ["Whether the gap is direct is judged in the zone of the magnetic cell, which is twice as large as the crystal's primitive cell and folds its bands.", "HSE06 can open a false gap in a magnetic chalcogenide, pnictide or intermetallic compound of V, Cr, Fe, Co or Ni that is really a metal, or make a real gap far too wide: in one of our tests three times the measured one.", "The remaining notes are on the crystal's structure and ground state.", "r²SCAN+rVV10 can choose the wrong magnetic order, or give one to a crystal that really has none."], "values": {"band_gap_eV": 1.82, "gap_type": "indirect", "least_direct_gap_eV": 2.13}, "structure": {"origin_choice": 2, "cell": {"a": 5.539, "b": 13.302, "c": 23.61}, "sites": [["Rb", "16g", 0.125, 0.125, 0.3011], ["Mn", "8a", 0.125, 0.125, 0.125], ["V", "8b", 0.125, 0.125, 0.625], ["S", "32h", 0.1052, 0.2773, 0.822]], "relaxed_in": "r²SCAN+rVV10", "starting_structure": "a calculated one from the Alexandria database"}, "ground_state": {"method": "r²SCAN+rVV10", "program": "dft", "energy_above_hull_meV_per_atom": 45, "band_gap_eV": 0.43, "magnetic_order": "antiferromagnetic"}, "run_times": {"this_property": ["HSE06 single point with band energies (32 atoms, 10 k-points, bands at 7 k-points, spin-polarised): 2.9 min on 32 vCPUs (Intel Xeon)."]}}